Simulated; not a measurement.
{"formula": "BiTa3(PO4)6", "space_group": "R3", "property": "electronic permittivity and Born charges", "method": {"name": "HSE06 perturbation theory, with the ions held, on the structure from r²SCAN", "program": "dft", "known_error": "In our tests of HSE06 on 19 crystals without moments, the electronic permittivity was typically 2% from the measured one, and at worst 35% too low."}, "notes": ["The indices and the reflectance, at normal incidence, hold well below the gap and above the vibrations, and the polarisability is by Clausius and Mossotti's relation. A single permittivity is a mean over directions, and the single index and the reflectance follow from the mean electronic permittivity. The principal indices are listed lowest first, and the birefringence is their spread.", "Tensors have x along a and y in the plane of a and b, and a Born tensor is that of the atom at its site's listed position, with a row for each direction of the field. An element's sites are numbered in the structure's order.", "The structure's stability wasn't tested in HSE06.", "The values leave out spin–orbit coupling.", "The remaining notes are on the crystal's structure and ground state.", "With spin–orbit coupling a gap in r²SCAN is usually too narrow, so it needn't be nearer the real one than the gap without."], "values": {"electronic_permittivity": 3.0, "refractive_index": 1.73, "principal_refractive_indices": [1.713, 1.739, 1.739], "birefringence": 0.026, "reflectance_below_the_gap": 0.072, "electronic_polarisability_Å3_per_formula_unit": 47.3, "electronic_permittivity_tensor": [[3.03, 0, 0], [0, 3.03, 0], [0, 0, 2.94]], "born_charges_e": [{"site": "Bi", "mean": 4.76, "tensor": [[4.89, 0.28, 0], [-0.28, 4.89, 0], [0, 0, 4.5]]}, {"site": "Ta1", "mean": 6.9, "tensor": [[7.0, 0.13, 0], [-0.13, 7.0, 0], [0, 0, 6.69]]}, {"site": "Ta2", "mean": 6.79, "tensor": [[6.86, 0.95, 0], [-0.95, 6.86, 0], [0, 0, 6.66]]}, {"site": "Ta3", "mean": 6.8, "tensor": [[6.74, 0.68, 0], [-0.68, 6.74, 0], [0, 0, 6.91]]}, {"site": "P1", "mean": 4.61, "tensor": [[4.97, -0.6, 0.42], [0.42, 4.51, -0.67], [0.01, -1.23, 4.33]]}, {"site": "P2", "mean": 4.48, "tensor": [[4.07, -0.36, -0.06], [0.75, 5.05, 0.28], [-0.77, 1.2, 4.31]]}, {"site": "O1", "mean": -2.35, "tensor": [[-1.33, 0.86, 0.45], [0.92, -3.94, -1.35], [0.61, -1.45, -1.76]]}, {"site": "O2", "mean": -2.36, "tensor": [[-1.61, 1.07, 0.59], [1.08, -3.72, -1.14], [0.85, -1.56, -1.74]]}, {"site": "O3", "mean": -2.37, "tensor": [[-2.29, 1.56, -0.89], [1.48, -3.01, 1.11], [-1.04, 1.45, -1.82]]}, {"site": "O4", "mean": -1.9, "tensor": [[-1.36, 0.6, -0.7], [0.35, -2.04, 1.0], [-0.54, 0.94, -2.3]]}, {"site": "O5", "mean": -1.91, "tensor": [[-1.39, -0.64, -0.25], [-0.93, -3.02, -0.64], [-0.6, -0.99, -1.32]]}, {"site": "O6", "mean": -2.22, "tensor": [[-3.02, 0.04, -1.76], [-0.09, -1.07, 0.05], [-1.53, 0.11, -2.57]]}, {"site": "O7", "mean": -2.23, "tensor": [[-1.38, -0.61, 0.79], [-0.62, -2.63, 1.52], [0.75, 1.16, -2.68]]}, {"site": "O8", "mean": -2.16, "tensor": [[-1.34, -0.53, -0.65], [-0.61, -2.44, -1.45], [-0.59, -1.47, -2.71]]}]}, "structure": {"cell": {"a": 8.741, "c": 22.483}, "sites": [["Bi", "3a", 0, 0, 0.0001], ["Ta", "3a", 0, 0, 0.2223], ["Ta", "3a", 0, 0, 0.5051], ["Ta", "3a", 0, 0, 0.7221], ["P", "9b", 0.0451, 0.6669, 0.7816], ["P", "9b", 0.0772, 0.3852, 0.2802], ["O", "9b", 0.0201, 0.1874, 0.2745], ["O", "9b", 0.0241, 0.82, 0.4611], ["O", "9b", 0.0597, 0.8491, 0.77], ["O", "9b", 0.0676, 0.834, 0.0629], ["O", "9b", 0.1586, 0.4093, 0.6146], ["O", "9b", 0.158, 0.6873, 0.8374], ["O", "9b", 0.1905, 0.4702, 0.2248], ["O", "9b", 0.1951, 0.4597, 0.3361]], "relaxed_in": "r²SCAN", "starting_structure": "a guess, made by putting other elements into another crystal's structure, and relaxing or resizing it with learned potentials"}, "ground_state": {"method": "r²SCAN", "program": "dft", "energy_above_hull_meV_per_atom": 0, "magnetic_order": "none"}, "notes_on_the_results": {"notes": ["The remaining notes are on the crystal's structure and ground state.", "Without spin–orbit coupling, a wide gap in r²SCAN of an oxide of Bi is typically within about 10% of the measured edge of absorption."]}, "run_times": {"this_property": ["HSE06 single point (34 atoms, 9 k-points): 41 s on 16 vCPUs (Intel Xeon).", "HSE06 DFPT permittivity and Born charges with their ground state (34 atoms, 9 k-points, further k-points of its own for the field's response): 62 s on 32 vCPUs (Intel Xeon).", "Together these used 44 vCPU-minutes."]}}